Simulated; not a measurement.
{"material": "amorphous SiO₂/largely crystalline HfO₂ with an oxide layer of 75% Ra and 25% Dy", "family": "dipole layers between amorphous silica and largely crystalline hafnia", "design": {"dopant": "Ra", "codopant": "Dy", "share": 25}, "added_cations_1e14_per_cm2": {"Dy": 1.81, "Ra": 5.44}, "method": "Learned potentials made this structure. NEP89 quenched the two films, and PET-MAD relaxed them, and then, with every mass set to 25 u, melted the middle of the stack at 5000 K, held it at 3200 K for 4.5 ps, cooled it to 1400 K in 9 ps and then to 100 K, and relaxed it. r²SCAN in our DFT code at 500 eV (PAW, Γ point, dipole correction) then relaxed it for up to 12 steps, towards 0.12 eV/Å. Atoms tagged 0 stayed where the potentials put them, and those tagged 2 moved as one body. The undoped stacks' and crystalline oxides' values were calculated beforehand in our DFT code, with the same PAW files. A threshold shift is the vacuum step of a blank, which is the same stack with a layer of HfO₂, less this stack's. The learned potential is poor for open 4f shells, so it melted Y in place of Dy, and only the DFT relaxation tells the two apart. There Dy is trivalent, with its 4f electrons held in the core, so their levels are left out of the gap.", "check_against_measurements": "This method missed its check: for six elements, differences between mean shifts were 0.32 V off, where 0.25 was allowed and predicting no change gives 0.44. That supports a large change's direction, and not its size. The other quantities are unchecked. Measured with Dy alone, in other stacks: about −0.25 V from a 1 nm cap, of which an unknown share reached the interface (Van Elshocht et al., Journal of Vacuum Science and Technology B 27, 209, 2009). No measured shift was compared for Ra.", "limits": "There is no silicon channel, gate metal or fixed charge, and the layer was put at the interface by hand. The potentials have no explicit long-range electrostatics. PET-MAD's energies favour large dipoles more than r²SCAN's do, so it probably exaggerates differences between layers. The slab's free faces can set its gap. The melt's height is fixed by an assumed volume for each oxide, which the added thickness mostly repeats.", "note": "This is one small glass. Its step scatters from glass to glass by 0.6 to 1.2 V, depending on the layer, so only the mean of many is a prediction. A state's shares are as our DFT code divides it among the atoms, and another division would give other shares.", "caution": "Some of these results are doubtful; see the notes after them.", "zero_of_the_shifts": "The blank only adds HfO₂ to HfO₂, which should shift nothing, yet its vacuum step lies 0.26 ± 0.05 V from that of the stack with no layer, for an unknown cause. So the zero of these shifts is unsure by about that much, and those from the blank were mostly more negative than the measured ones.", "threshold_shift_of_all_cells_V": {"mean": -1.025, "standard_error": 0.08, "cells": 124, "mean_from_the_stack_with_no_layer": -0.768}, "r2SCAN": {"vacuum_step_hafnia_less_silica_eV": 0.264, "slab_gap_eV": 3.385, "highest_filled_state_shares": {"O": 0.95, "Si": 0.0, "Hf": 0.05, "Ra": 0.0, "Dy": 0.0}, "lowest_empty_state_shares": {"O": 0.49, "Si": 0.01, "Hf": 0.05, "Ra": 0.37, "Dy": 0.07}, "threshold_shift_V": -1.941, "largest_force_left_eV_per_angstrom": 0.082, "dopants": {"Dy": {"effective_coordination_number": 5.41, "oxygen_bond_angstrom": 2.273, "share_of_its_oxygens_on_Si": 0.5, "share_of_its_oxygens_on_Hf": 0.58}, "Ra": {"effective_coordination_number": 5.5, "oxygen_bond_angstrom": 2.744, "share_of_its_oxygens_on_Si": 0.56, "share_of_its_oxygens_on_Hf": 0.59}}, "Si_O_Si_bridges": 42, "oxygens_on_one_Si": 12, "O_O_bonds": 0}, "structure_from_the_learned_potentials": {"cell_angstrom": [10.5, 10.5, 30.0], "elements": "O O O O Si O O Si Si Si O O Si O O O O Si Si O O O O O Si Si O Si O O O O O Si Si Si O Si Si Si Si O O O O O O Si O O O O O O O O O O Si Si Si O O Si O O Si O O O Si O O O Hf O O Hf O O O Hf O O Hf O Hf Hf O O O O Hf Hf Hf O O O Hf Hf O O O O O O O Hf Hf Hf Hf O O Hf Hf O O O O Hf O O Hf Hf O Hf O Hf O O O Hf O O O O O O Hf O O O O O O Ra O Ra O O Ra Ra Dy O Ra O O Dy O O Ra", "tags": "01001011111001110110111010011010100000000111001001101010000100000110111021211212122221222112111221122222221111111222111112112112121212122222121111111111111111111", "positions_angstrom": [[6.782, 2.084, 7.611], [8.471, 8.56, 10.935], [2.41, 1.189, 8.409], [6.141, 0.869, 5.372], [2.583, 4.177, 11.533], [6.708, 7.78, 6.64], [5.887, 7.32, 12.217], [9.112, 2.438, 11.206], [10.412, 4.996, 9.869], [9.001, 8.517, 15.042], [2.337, 2.771, 12.277], [4.824, 8.987, 5.493], [7.979, 6.825, 7.058], [7.755, 2.689, 12.034], [4.888, 6.038, 10.012], [9.412, 3.794, 10.352], [10.348, 5.186, 8.294], [2.462, 0.364, 9.806], [8.566, 7.293, 9.985], [9.706, 1.882, 8.014], [1.281, 0.916, 10.758], [3.663, 3.898, 10.344], [9.924, 6.44, 10.452], [5.014, 4.557, 7.809], [5.242, 0.903, 11.216], [10.426, 5.354, 6.678], [1.465, 5.712, 6.226], [1.236, 1.568, 12.238], [2.175, 9.323, 9.421], [2.702, 5.34, 8.504], [10.267, 2.294, 12.349], [10.083, 3.88, 6.122], [8.258, 7.352, 14.152], [9.359, 0.531, 8.848], [7.016, 2.098, 5.999], [4.957, 0.007, 6.1], [5.346, 5.989, 5.55], [6.513, 0.741, 8.468], [1.21, 9.049, 8.132], [5.143, 7.518, 6.16], [9.977, 2.309, 6.468], [7.429, 6.189, 10.364], [9.063, 8.354, 16.682], [1.592, 0.659, 13.481], [9.336, 6.486, 6.183], [7.905, 10.429, 8.487], [3.796, 0.465, 10.675], [2.366, 6.455, 7.377], [0.948, 1.643, 6.133], [5.755, 10.397, 12.338], [6.192, 1.151, 9.964], [7.331, 5.355, 7.247], [0.111, 8.446, 14.829], [8.602, 1.874, 5.659], [6.152, 4.767, 12.091], [1.222, 7.476, 7.922], [6.362, 3.542, 5.598], [3.753, 7.246, 7.023], [2.174, 0.802, 6.813], [6.025, 6.13, 11.177], [5.979, 4.816, 6.528], [10.334, 9.829, 8.407], [5.356, 10.391, 7.698], [4.13, 4.898, 9.125], [1.809, 9.721, 6.784], [1.232, 4.714, 10.789], [6.322, 3.24, 12.62], [3.577, 0.885, 5.992], [9.15, 1.074, 10.369], [6.145, 3.162, 14.192], [2.672, 5.379, 14.472], [8.545, 7.534, 8.378], [7.587, 5.686, 22.802], [5.52, 7.935, 16.247], [2.335, 6.805, 23.098], [2.232, 1.731, 20.954], [4.239, 9.179, 18.262], [9.337, 1.553, 23.1], [5.351, 4.051, 19.99], [7.584, 8.212, 22.61], [9.012, 6.807, 20.892], [4.085, 4.221, 24.198], [4.077, 2.965, 22.615], [5.835, 8.178, 24.561], [2.334, 1.556, 23.1], [2.469, 6.957, 21.004], [5.837, 6.804, 23.093], [4.084, 9.47, 24.196], [2.338, 5.371, 24.628], [0.389, 7.304, 18.739], [2.766, 1.1, 16.477], [0.582, 8.211, 22.612], [7.589, 8.37, 20.602], [2.776, 0.037, 18.159], [4.117, 2.61, 20.562], [5.838, 5.369, 24.622], [0.583, 2.962, 22.617], [5.672, 1.545, 21.024], [0.543, 7.457, 16.636], [5.836, 1.554, 23.098], [9.336, 2.926, 24.57], [2.333, 8.178, 24.568], [5.835, 0.118, 24.625], [2.336, 0.12, 24.626], [4.085, 0.439, 22.806], [7.585, 2.962, 22.614], [2.642, 4.018, 19.604], [0.556, 4.375, 16.254], [9.166, 6.122, 19.036], [0.889, 2.758, 19.776], [4.122, 8.386, 20.416], [3.943, 1.686, 18.71], [2.155, 8.674, 16.881], [0.585, 9.467, 24.197], [7.586, 9.466, 24.195], [9.336, 0.116, 24.626], [2.083, 5.886, 17.345], [5.924, 9.408, 20.25], [0.878, 0.705, 18.853], [0.483, 10.251, 20.634], [9.785, 5.745, 16.917], [7.586, 0.437, 22.808], [1.839, 5.968, 19.466], [5.885, 5.728, 19.17], [9.334, 8.175, 24.564], [3.808, 7.366, 17.015], [2.415, 9.563, 20.153], [7.587, 4.22, 24.195], [5.807, 6.911, 20.915], [9.334, 5.369, 24.624], [7.416, 7.345, 18.804], [0.586, 4.218, 24.201], [3.946, 6.819, 19.025], [5.834, 2.929, 24.566], [9.191, 9.55, 20.236], [0.586, 0.435, 22.807], [0.587, 5.684, 22.808], [2.334, 2.929, 24.572], [9.337, 6.803, 23.095], [4.077, 8.214, 22.612], [9.947, 1.621, 20.789], [4.084, 5.688, 22.807], [4.934, 5.185, 17.398], [7.67, 4.779, 18.767], [9.944, 3.438, 15.054], [4.106, 1.091, 14.312], [0.11, 4.709, 19.702], [0.13, 0.902, 15.585], [5.127, 2.344, 11.961], [1.138, 5.927, 14.842], [7.628, 2.423, 19.869], [9.666, 5.365, 13.113], [3.366, 3.503, 17.464], [2.856, 5.17, 12.826], [6.421, 5.616, 15.264], [3.734, 6.402, 15.075], [1.051, 3.071, 17.696], [7.271, 8.893, 12.658], [2.626, 3.945, 15.316], [8.227, 9.868, 14.587], [6.714, 9.624, 17.461]]}, "structure_after_r2SCAN": {"cell_angstrom": [10.5, 10.5, 30.0], "elements": "O O O O Si O O Si Si Si O O Si O O O O Si Si O O O O O Si Si O Si O O O O O Si Si Si O Si Si Si Si O O O O O O Si O O O O O O O O O O Si Si Si O O Si O O Si O O O Si O O O Hf O O Hf O O O Hf O O Hf O Hf Hf O O O O Hf Hf Hf O O O Hf Hf O O O O O O O Hf Hf Hf Hf O O Hf Hf O O O O Hf O O Hf Hf O Hf O Hf O O O Hf O O O O O O Hf O O O O O O Ra O Ra O O Ra Ra Dy O Ra O O Dy O O Ra", "tags": "01001011111001110110111010011010100000000111001001101010000100000110111021211212122221222112111221122222221111111222111112112112121212122222121111111111111111111", "positions_angstrom": [[6.782, 2.084, 7.611], [8.433, 8.6, 10.891], [2.41, 1.189, 8.409], [6.141, 0.869, 5.372], [2.552, 4.154, 11.507], [6.708, 7.78, 6.64], [5.892, 7.35, 12.198], [9.067, 2.471, 11.184], [10.373, 5.005, 9.874], [9.043, 8.533, 14.978], [2.313, 2.734, 12.221], [4.824, 8.987, 5.493], [7.979, 6.825, 7.058], [7.724, 2.719, 12.027], [4.872, 6.043, 10.007], [9.336, 3.825, 10.315], [10.348, 5.186, 8.294], [2.444, 0.364, 9.818], [8.547, 7.302, 9.994], [9.706, 1.882, 8.014], [1.231, 0.898, 10.73], [3.636, 3.888, 10.311], [9.901, 6.45, 10.453], [5.014, 4.557, 7.809], [5.221, 0.917, 11.221], [10.426, 5.354, 6.678], [1.465, 5.712, 6.226], [1.172, 1.564, 12.217], [2.185, 9.324, 9.405], [2.702, 5.34, 8.504], [10.244, 2.356, 12.29], [10.083, 3.88, 6.122], [8.253, 7.382, 14.116], [9.359, 0.531, 8.848], [7.016, 2.098, 5.999], [4.957, 0.007, 6.1], [5.346, 5.989, 5.55], [6.513, 0.741, 8.468], [1.21, 9.049, 8.132], [5.143, 7.518, 6.16], [9.977, 2.309, 6.468], [7.398, 6.204, 10.332], [9.115, 8.429, 16.626], [1.474, 0.646, 13.45], [9.336, 6.486, 6.183], [7.905, 10.429, 8.487], [3.77, 0.475, 10.689], [2.366, 6.455, 7.377], [0.948, 1.643, 6.133], [5.748, 10.43, 12.342], [6.156, 1.141, 9.949], [7.331, 5.355, 7.247], [0.145, 8.419, 14.749], [8.602, 1.874, 5.659], [6.132, 4.786, 12.09], [1.222, 7.476, 7.922], [6.362, 3.542, 5.598], [3.753, 7.246, 7.023], [2.174, 0.802, 6.813], [6.013, 6.146, 11.179], [5.979, 4.816, 6.528], [10.334, 9.829, 8.407], [5.356, 10.391, 7.698], [4.13, 4.898, 9.125], [1.809, 9.721, 6.784], [1.196, 4.685, 10.762], [6.286, 3.252, 12.611], [3.577, 0.885, 5.992], [9.108, 1.104, 10.348], [6.111, 3.154, 14.176], [2.643, 5.383, 14.433], [8.545, 7.534, 8.378], [7.578, 5.738, 22.76], [5.52, 7.942, 16.214], [2.326, 6.857, 23.056], [2.227, 1.781, 20.922], [4.256, 9.2, 18.224], [9.328, 1.606, 23.058], [5.345, 4.106, 19.947], [7.576, 8.264, 22.568], [8.992, 6.83, 20.855], [4.076, 4.274, 24.156], [4.068, 3.017, 22.573], [5.826, 8.23, 24.519], [2.326, 1.608, 23.058], [2.463, 6.971, 20.963], [5.828, 6.856, 23.051], [4.075, 9.523, 24.154], [2.329, 5.423, 24.586], [0.387, 7.325, 18.693], [2.786, 1.138, 16.479], [0.573, 8.264, 22.57], [7.581, 8.401, 20.552], [2.81, 0.078, 18.155], [4.121, 2.669, 20.528], [5.829, 5.422, 24.58], [0.574, 3.014, 22.575], [5.659, 1.604, 21.001], [0.565, 7.466, 16.578], [5.827, 1.606, 23.056], [9.327, 2.978, 24.528], [2.324, 8.23, 24.526], [5.826, 0.17, 24.583], [2.327, 0.172, 24.584], [4.076, 0.491, 22.764], [7.576, 3.014, 22.572], [2.633, 4.056, 19.558], [0.553, 4.375, 16.227], [9.153, 6.151, 18.986], [0.889, 2.799, 19.746], [4.13, 8.416, 20.36], [3.938, 1.734, 18.693], [2.142, 8.694, 16.851], [0.576, 9.519, 24.155], [7.577, 9.518, 24.153], [9.327, 0.169, 24.584], [2.079, 5.892, 17.294], [5.915, 9.43, 20.231], [0.885, 0.725, 18.802], [0.468, 10.297, 20.575], [9.792, 5.759, 16.882], [7.577, 0.489, 22.766], [1.834, 5.998, 19.413], [5.885, 5.754, 19.1], [9.326, 8.227, 24.522], [3.82, 7.392, 16.968], [2.423, 9.601, 20.137], [7.578, 4.272, 24.153], [5.802, 6.934, 20.867], [9.325, 5.421, 24.582], [7.428, 7.39, 18.754], [0.577, 4.271, 24.159], [3.929, 6.846, 18.978], [5.825, 2.982, 24.524], [9.174, 9.588, 20.173], [0.577, 0.488, 22.765], [0.578, 5.736, 22.766], [2.325, 2.981, 24.53], [9.328, 6.855, 23.053], [4.068, 8.266, 22.57], [9.956, 1.655, 20.744], [4.076, 5.74, 22.765], [4.915, 5.218, 17.337], [7.663, 4.82, 18.713], [9.95, 3.401, 15.049], [3.959, 1.198, 14.255], [0.092, 4.736, 19.673], [0.124, 0.824, 15.663], [5.106, 2.38, 11.908], [1.104, 5.895, 14.784], [7.636, 2.496, 19.851], [9.618, 5.307, 13.126], [3.364, 3.519, 17.426], [2.83, 5.146, 12.782], [6.357, 5.698, 15.152], [3.685, 6.44, 15.002], [1.066, 3.096, 17.66], [7.273, 8.936, 12.657], [2.631, 3.949, 15.267], [8.299, 9.898, 14.511], [6.766, 9.668, 17.43]]}, "notes_on_the_results": {"known_limit": "Where our DFT code holds a lanthanide's 4f shell in the core, it uses pslibrary's PAW files with an added f projector. That projector was set by agreement with VASP, so a repeat in VASP isn't wholly independent. "}, "run_times": ["melt and quench of 2 cells with the learned potential PET-MAD, 64 runs (161 atoms): 2,037 to 5,938 s each on 4 vCPUs (AMD EPYC, Intel Xeon).", "r²SCAN relaxation in our DFT code, 127 runs (161 atoms): 320 to 2,757 s each on 16 vCPUs (AMD EPYC, Intel Xeon).", "HSE06 single point in our DFT code, 4 runs (161 atoms): 553 to 1,303 s each on 16 vCPUs (AMD EPYC, Intel Xeon)."]}